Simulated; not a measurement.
{"formula": "YMnAl2", "space_group": "Cmcm", "property": "magnetic moments under pressure", "method": {"name": "r²SCAN, from cells of slightly less and more volume with the shape and atoms relaxed, at 0 K", "program": "dft", "known_error": "In our tests of r²SCAN on three strongly magnetic metals, the net moment's fall with pressure was within 12% of the measured one in two of them, but three times too small in YFe₂, and in 29 crystals whose d ln m/d ln V was 1 or more, another meta-GGA found no magnetic order in half, and typically differed by a factor of two in the rest."}, "notes": ["The remaining notes are on the crystal's structure and ground state.", "r²SCAN can give a metal moments that are too large, or that the real one lacks, and can choose the wrong order."], "values": {"log_moment_slope_with_log_volume": 0.66, "hydrostatic_bulk_modulus_GPa": 78.4}, "structure": {"cell": {"a": 4.357, "b": 10.493, "c": 6.77}, "sites": [["Y", "4c", 0, 0.0746, 0.25], ["Mn", "4c", 0, 0.7918, 0.25], ["Al", "8f", 0, 0.3657, 0.0568]], "relaxed_in": "r²SCAN", "starting_structure": "a calculated one from the Alexandria database"}, "ground_state": {"method": "r²SCAN", "program": "dft", "energy_above_hull_meV_per_atom": 49, "magnetic_order": "ferromagnetic"}, "notes_on_the_results": {"notes": ["With 2% less and more volume (steps of 0.02 in ln V), and the shape and atoms relaxed, in the same magnetic order, the pressure changes by +1.63 and −1.51 GPa, which is a bulk modulus of 78.4 GPa. Each 1% of volume changes a by 0.31%, b by 0.39% and c by 0.30%.", "The integral of the spin density's size, which is 1.16 μB per atom, changes by −1.34% when squeezed and by +1.32% when stretched, so d ln m/d ln V is 0.66. The net moment changes by −0.039 and +0.033 μB per formula unit."]}, "run_times": {"this_property": ["r²SCAN relaxation in a fixed cell, 6 runs (8 atoms, 576 k-points, spin-polarised): from 8 s (2 steps) to 20 s (4 steps) on 16 vCPUs (AMD EPYC), summing to 81 s."]}}